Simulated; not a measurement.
{"formula": "Li3P", "space_group": "P6_3/mmc", "property": "Bader charges", "method": {"name": "r²SCAN, with Bader's analysis of the density", "program": "our DFT code", "known_error": "In our tests on over 100 crystals, our DFT code's and VASP's mean charges of an element differed by 0.01 e in the median, and by about 0.3 e at most, in perchlorates, where our DFT code's match a calculation with all the electrons."}, "notes": ["A Bader charge is not an oxidation state: in a salt it's usually smaller, and in an alloy it also counts how the atoms share the space.", "Our own script averages the atoms' charges, and gives any maximum of the density on a bond between two like atoms of a non-metal or metalloid to those atoms."], "caution": "The crystal's structure or ground state is in some doubt; see the notes after the results.", "values": {"mean_charges_e": {"Li": 0.86, "P": -2.57}, "mean_basin_volumes_Å3": {"Li": 3.7, "P": 47.3}}, "structure": {"cell": {"a": 4.229, "c": 7.557}, "sites": [["Li", "2b", 0, 0, 0.25], ["Li", "4f", "1/3", "2/3", 0.5843], ["P", "2c", "1/3", "2/3", 0.25]], "relaxed_in": "r²SCAN", "starting_structure": "a measured one from the Crystallography Open Database"}, "ground_state": {"method": "r²SCAN", "program": "our DFT code", "energy_above_hull_meV_per_atom": 0, "magnetic_order": "none"}, "notes_on_the_results": {"notes": ["The remaining notes are on the crystal's structure and ground state.", "Learned potentials relaxed some other structures of this formula and put them higher, and DFT didn't calculate them, so one may still be lower.", "At its size, the gap in r²SCAN is typically 20 to 40% too narrow, by our tests, and can be under half the real one."]}, "run_times": {"this_property": ["Our DFT code, r²SCAN single point with Bader charges (8 atoms, 405 k-points): 3 s on 4 vCPUs (AMD EPYC)."]}}